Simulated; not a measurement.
{"formula": "Lu6WO12", "space_group": "R-3", "property": "band gap's change with temperature", "method": {"name": "the non-adiabatic theory of Allen, Heine and Cardona, with r²SCAN's electrons and harmonic phonons from displaced atoms in a supercell, and a learned potential's thermal expansion", "program": "VASP 6.6.1, with our DFT code for the Born charges, the electronic permittivity and the expansion's effect on the gap; UPET 0.3.1 for the learned potentials; phonopy 4.13.0 to test the phonons; and our own scripts for the force constants, the longest polar waves, Fröhlich's estimate and the expansion", "known_error": "In our tests on tetrahedral group IV, III–V and II–VI semiconductors, 12 slopes near 300 K were typically 12% off measurement, mostly too gentle, and 15 zero-point shifts 40% off (most against the values in Miglio et al., arXiv:2011.12765), mostly too large in size, but other crystals may err far more: in LiH the method missed nearly all of the gap's measured fall from 0 to 300 K."}, "notes": ["Each shift, and each change of the cell, is from the static crystal, whose atoms are at rest. A band edge's shift is positive upward in energy. The edges' wave vectors are the ground state's, and a real or warm crystal may order its valleys otherwise. Excitons, spin–orbit coupling and the phonons' anharmonicity are left out.", "The thermal expansion is by the quasi-harmonic approximation to first order, in the learned potential PET-MAD, on a structure that the potential relaxed and DFT didn't. Its strains are put on the cell that is given, and DFT gives their effect on the gap.", "Such potentials' expansions are typically 10 to 20% off measurement, and sometimes far more, and they often err on which axis expands more.", "The phonons were calculated in one supercell, of 57 atoms and with one wave vector for its electrons, and interpolated to a mesh of 12×12×12, with a correction for longer polar waves.", "A broadening of the levels by 20 meV leaves the polar phonons' part of the slope unsure by about 20%, and usually too steep.", "With Lu and W, spin–orbit coupling can change an edge and its shift.", "Those runs hold the 4f electrons of Lu in the core.", "Fröhlich's binding, αħω, is what the field of the polar phonons alone would give a carrier at its band edge, and is only for comparison. Its mass is the square of the mean of √m over directions and over the edge's bands, a polar phonon's energy from the edge.", "A band edge's k is in the reciprocal vectors of the cell that is given.", "The gap at 300 K is the ground state's gap without spin–orbit coupling plus the shift, so it has that gap's error.", "The remaining notes are on the crystal's structure and ground state.", "In a wide-gap oxide of Ti, V, Nb, Ta, Mo or W, the gap in r²SCAN is typically 0 to 15% below the measured edge of absorption, by our tests.", "With spin–orbit coupling a gap in r²SCAN is usually too narrow, so it needn't be nearer the real one than the gap without."], "caution": "Some of these results are doubtful; see the notes after them.", "structure": {"cell": {"a": 9.601, "c": 9.118}, "sites": [["Lu", "18f", 0.0395, 0.2535, 0.6422], ["W", "3a", 0, 0, 0], ["O", "18f", 0.0301, 0.2209, 0.3981], ["O", "18f", 0.0338, 0.1836, 0.8852]], "relaxed_in": "r²SCAN", "starting_structure": "a calculated one from the Alexandria database"}, "values": {"slope_at_300_K_meV_per_K": -1.14, "zero_point_shift_meV": -819, "shift_at_300_K_meV": -1034, "change_from_0_to_300_K_meV": -215, "band_gap_at_300_K_in_r²SCAN_eV": 2.02, "by_vibrations_at_a_fixed_lattice": {"slope_at_300_K_meV_per_K": -1.24, "zero_point_shift_meV": -845, "shift_at_300_K_meV": -1079}, "by_thermal_expansion": {"slope_at_300_K_meV_per_K": 0.1, "zero_point_shift_meV": 26, "shift_at_300_K_meV": 45}, "valence_edge_at_a_fixed_lattice": {"at": "a point near k = (0.4, −0.33, 0.23)", "slope_at_300_K_meV_per_K": 0.66, "zero_point_shift_meV": 321, "shift_at_300_K_meV": 450}, "conduction_edge_at_a_fixed_lattice": {"at": "a point near k = (0.02, 0.92, 0.02)", "slope_at_300_K_meV_per_K": -0.57, "zero_point_shift_meV": -524, "shift_at_300_K_meV": -630}, "frohlich_coupling": {"hole": 5.7, "electron": 7.2}, "frohlich_binding_meV": {"hole": 377, "electron": 469}, "frohlich_mass_m_e": {"hole": 4.4, "electron": 6.7}, "mean_electronic_permittivity": 4.4, "mean_static_permittivity": 24.4, "mean_polar_phonon_meV": 65, "mean_phonon_meV": 41, "rms_displacement_along_one_axis_pm": {"O": {"0 K": 5.5, "300 K": 8.0}, "Lu": {"0 K": 3.0, "300 K": 6.8}, "W": {"0 K": 2.6, "300 K": 5.6}}, "volume_change_in_a_learned_potential_percent": {"0 K": 0.69, "300 K": 1.21}, "axes_change_at_300_K_in_a_learned_potential_percent": {"a": 0.42, "c": 0.37}}, "ground_state": {"method": "r²SCAN", "program": "our DFT code", "energy_above_hull_meV_per_atom": 0, "band_gap_eV": 3.05, "band_gap_with_spin_orbit_eV": 2.81, "magnetic_order": "none"}, "notes_on_the_results": {"notes": ["Relaxed again for the vibrations, in the same cell, the atoms move by up to 0.03 Å.", "A second learned potential, PET-OMat, gives its own expansion, likewise of a structure that it relaxed, which moves the gap by +23 meV at 0 K and +38 meV at 300 K, with a slope of +0.081 meV/K.", "Halving that mesh moves the shifts at 0 and 300 K by 0 and 1 meV, and the slope by 0.01 meV/K.", "A hole couples so strongly that it may well trap itself, which this theory leaves out.", "Another valley lies close to the conduction edge, and may shift differently.", "An electron couples so strongly that it may well trap itself, which this theory leaves out.", "In VASP's runs for the vibrations, the gap between the wave vectors of the ground state's edges is 3.49 eV before any shift."]}, "run_times": {"this_property": ["Our DFT code, r²SCAN single point, 8 runs (19 atoms): from 7 s (54 k-points) to 18 s (160 k-points) on 4 vCPUs (AMD EPYC), summing to 2.0 min.", "Our DFT code, r²SCAN DFPT permittivity and Born charges with their ground state (19 atoms, 54 k-points, further k-points of its own for the field's response): 10 s on 16 vCPUs (AMD EPYC).", "The learned potential PET-MAD, relaxation, and quasi-harmonic phonons in supercells (19-atom unit cell): 4.2 min on 4 vCPUs (Intel Xeon).", "Our DFT code, r²SCAN single point with band energies, 7 runs (19 atoms, 54 k-points, bands at 43 k-points): 7 to 10 s each on 16 vCPUs (AMD EPYC), summing to 66 s.", "Our DFT code, r²SCAN single point with band energies, 3 runs (19 atoms, 54 k-points): from 10 s (bands at 1 k-point) to 16 s (bands at 7 k-points) on 4 vCPUs (AMD EPYC), summing to 40 s.", "The learned potential PET-OMat, relaxation, and quasi-harmonic phonons in supercells (19-atom unit cell): 2.3 min on 4 vCPUs (Intel Xeon)."]}}